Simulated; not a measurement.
{"formula": "CePuH2I4", "space_group": "P-6m2", "property": "Bader charges", "method": {"name": "r²SCAN+rVV10, with Bader's analysis of the density", "program": "our DFT code", "known_error": "In our tests on over 100 crystals, our DFT code's and VASP's mean charges of an element differed by 0.01 e in the median, and by about 0.3 e at most, in perchlorates, where our DFT code's match a calculation with all the electrons."}, "notes": ["A Bader charge is not an oxidation state: in a salt it's usually smaller, and in an alloy it also counts how the atoms share the space.", "Our own script averages the atoms' charges, and gives any maximum of the density on a bond between two like atoms of a non-metal or metalloid to those atoms.", "The values leave out spin–orbit coupling.", "The remaining notes are on the crystal's structure and ground state.", "r²SCAN leaves the 4f electron of trivalent Ce at the Fermi level, which can make an insulator a metal. A partly filled 4f shell has several states in r²SCAN, and a calculation can end in one that is up to 0.1 eV per atom above the lowest.", "A partly filled 5f shell has several states in r²SCAN, and a calculation can end in one that is up to 0.1 eV per atom above the lowest, with another gap and another ranking of the magnetic orders.", "r²SCAN puts the filled 5f levels of plutonium too high and the empty ones too low, so the real gap may be much wider than r²SCAN's, as it was by 1.5 to 2 eV in our tests of three dioxides. Spin–orbit coupling, which is left out, splits the 5f bands of plutonium, and may change the band gap markedly.", "r²SCAN+rVV10 can choose the wrong magnetic order, or give one to a crystal that really has none."], "caution": "Some of these results are doubtful; see the notes after them.", "structure": {"cell": {"a": 4.116, "c": 15.482}, "sites": [["Ce", "1a", 0, 0, 0], ["Pu", "1b", 0, 0, 0.5], ["H", "1c", "1/3", "2/3", 0], ["H", "1f", "2/3", "1/3", 0.5], ["I", "2h", "1/3", "2/3", 0.3622], ["I", "2i", "2/3", "1/3", 0.1409]], "relaxed_in": "r²SCAN+rVV10", "starting_structure": "a calculated one from the Open Quantum Materials Database"}, "values": {"mean_charges_e": null}, "ground_state": {"method": "r²SCAN+rVV10", "program": "our DFT code", "energy_above_hull_meV_per_atom": 2, "magnetic_order": "antiferromagnetic", "kind_of_order_is_decided_in_this_method": false}, "notes_on_the_results": {"notes": ["A run for this analysis departs from the ground state's: a moment differs by 1.88 μB. So one of the two isn't converged, or they are in different states. For that reason its figures, which follow, don't count as the crystal's values.", "Bader charges, in e, as each element's mean: Ce +1.77, Pu +1.73, H −0.60 and I −0.58.", "The atoms' regions have mean volumes, in Å³, of: Ce 20.0, Pu 20.6, H 8.3 and I 42.5.", "The remaining notes are on the crystal's structure and ground state.", "The ground state's moments on plutonium are the spins alone, without the orbital moments that spin–orbit coupling brings. The real moments on plutonium, and their order, may be quite different, or they may vanish.", "The magnetic order is undecided, since the states that were compared may fill their orbitals differently.", "In its magnetic order, a distortion shifts atoms by up to 0.01 Å, which is averaged out in the structure that is given."]}, "run_times": {"this_property": ["Our DFT code, r²SCAN+rVV10 single point with Bader charges (16 atoms, 100 k-points, spin-polarised): 24 min on 16 vCPUs (Intel Xeon)."]}}